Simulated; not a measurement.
{"formula": "MnGa2TeSe3", "space_group": "P1", "property": "effective masses", "method": {"name": "r²SCAN+rVV10 without spin–orbit coupling or phonons, as the bare bands' conductivity masses, averaged over each edge's carriers at 300 K", "program": "The DFT code and BoltzTraP2 26.3.1", "known_error": "We have no test on magnets, whose masses depend strongly on the functional."}, "notes": ["A carrier's mass is the harmonic mean over directions.", "The distance to the next band is the least at one k-point, among the states within 0.1 eV of the edge.", "Spin–orbit coupling on its heavy atoms can change the masses markedly.", "The moments are held in their order, which a real crystal may have lost at 300 K. Another order, even of nearly the same energy, can halve or double a heavy mass.", "The remaining notes are on the crystal's structure and ground state.", "Without a U, the gap in r²SCAN+rVV10 of a compound with moments on an open d shell can be several times too narrow.", "r²SCAN+rVV10 can choose the wrong magnetic order, or give one to a crystal that really has none."], "caution": "Some of these results are doubtful; see the notes after them.", "structure": {"cell": {"a": 5.723, "b": 5.824, "c": 6.787, "alpha": 113.96, "beta": 114.34, "gamma": 90.85}, "sites": [["Mn", "1a", 0, 0, 0], ["Ga", "1a", 0.5281, 0.4875, 0.012], ["Ga", "1a", 0.7842, 0.2587, 0.5209], ["Te", "1a", 0.3974, 0.8602, 0.2925], ["Se", "1a", 0.156, 0.1219, 0.7491], ["Se", "1a", 0.626, 0.6048, 0.7459], ["Se", "1a", 0.9085, 0.3944, 0.2776]], "relaxed_in": "r²SCAN+rVV10", "starting_structure": "a calculated one from the Open Quantum Materials Database"}, "values": {"electron_mass_mₑ": 1.1, "electron_masses_by_direction_mₑ": {"at 20° from b": 0.97, "at 13° from [10−1]": 1.1, "at 19° from [101]": 1.4}, "electron_density_of_states_mass_mₑ": 0.99, "effective_density_of_conduction_states_at_300_K_per_cm3": 2.5e+19, "distance_to_the_next_conduction_band_of_its_spin_eV": 0.04, "hole_mass_mₑ": 1.3, "hole_masses_by_direction_mₑ": {"at 12° from c": 0.58, "at 23° from the normal to the ac plane": 2.3, "at 7° from the normal to the bc plane": 12}, "hole_density_of_states_mass_mₑ": 2.2, "effective_density_of_valence_states_at_300_K_per_cm3": 8.4e+19, "distance_to_the_next_valence_band_of_its_spin_eV": 0.11}, "ground_state": {"method": "r²SCAN+rVV10", "program": "dft", "energy_above_hull_meV_per_atom": 15, "magnetic_order": "antiferromagnetic"}, "notes_on_the_results": {"notes": ["HSE06 puts a band edge in another valley, so the masses may differ from these.", "The magnetic cell is twice as large as the crystal's primitive cell. That folds the bands, so the next band can be the same one, brought from another wavevector."]}, "run_times": {"this_property": ["r²SCAN+rVV10 single point with band energies, 5 runs (14 atoms, 120 k-points, spin-polarised): from 81 s (bands at 86 k-points) to 6.7 min (bands at 320 k-points) on 16 vCPUs (AMD EPYC), summing to 15 min.", "BoltzTraP2, band interpolation and Boltzmann transport (14 atoms, 12 bands, 617 irreducible k-points): 9 s on 4 vCPUs (Intel Xeon).", "Together these used 4.0 vCPU-hours."]}}